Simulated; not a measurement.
{"formula": "CaTiSi2O7", "space_group": "C2", "property": "Seebeck coefficient against doping and temperature", "of": {"carriers": "holes"}, "method": {"name": "Boltzmann equation at a constant relaxation time, on HSE06's bands with spin–orbit coupling, as our own script fitted them to its levels and r²SCAN's", "program": "The DFT code and BoltzTraP2 26.3.1", "known_error": "In our only tests with gaps over 1 eV in r²SCAN, on three oxides and TiCoSb, whose gaps reach 2.2 eV, it fell short of all 14 measured coefficients, typically by a third."}, "notes": ["BoltzTraP2 interpolated the bands from 155 k-points that symmetry leaves distinct, and misses further points near the edges by about 1 meV.", "Each mass is that of one parabolic band with as many holes and the same conductivity or Seebeck coefficient.", "The values without an axis are for grains of all orientations side by side. In so low a symmetry the axes are the conductivity's principal ones, which are found anew at each doping and temperature.", "While one sign of carrier conducts, the coefficient depends on how the relaxation time changes with energy, and not on its length. The second set of values has scattering in proportion to the density of states, which in doped crystals missed measurements by more, nearly always falling short, and sometimes had the wrong sign.", "Doping only moves the Fermi level in the static crystal's bands, which is crude at 10²¹ per cm³. Phonon drag and polarons are left out, and whether the crystal can be so doped or so heated isn't calculated.", "The remaining notes are on the crystal's structure and ground state.", "In a wide-gap oxide of Ti, V, Nb, Ta, Mo or W, the gap in r²SCAN is typically 0 to 15% below the measured edge of absorption, by our tests."], "caution": "Some of these results are doubtful; see the notes after them.", "structure": {"cell": {"a": 6.72, "b": 8.293, "c": 4.595, "beta": 100.71}, "sites": [["Ca", "2a", 0, 0, 0], ["Ti", "2a", 0, 0.602, 0], ["Si", "4c", 0.2143, 0.2764, 0.4229], ["O", "2b", 0, 0.2046, 0.5], ["O", "4c", 0.1246, 0.7859, 0.2725], ["O", "4c", 0.1714, 0.4449, 0.2384], ["O", "4c", 0.2207, 0.6378, 0.7932]], "relaxed_in": "r²SCAN", "starting_structure": "a calculated one from the Alexandria database"}, "values": {"net_doping_per_cm3": [1e+18, 1e+19, 1e+20, 1e+21], "seebeck_coefficient_microvolt_per_K": {"300 K": [661, 464, 272, 120], "600 K": [766, 568, 371, 184], "900 K": [816, 617, 419, 225]}, "seebeck_coefficient_with_scattering_by_density_of_states_microvolt_per_K": {"300 K": [581, 384, 193, 46], "600 K": [686, 488, 292, 110], "900 K": [748, 549, 352, 160]}, "seebeck_coefficient_by_axis_microvolt_per_K": {"best conducting": {"300 K": [651, 454, 262, 114], "600 K": [759, 561, 364, 179], "900 K": [807, 609, 411, 216]}, "second": {"300 K": [659, 461, 268, 156], "600 K": [756, 558, 361, 206], "900 K": [836, 638, 440, 243]}, "third": {"300 K": [709, 511, 320, 102], "600 K": [798, 600, 402, 175], "900 K": [816, 617, 420, 228]}}, "conductivity_over_relaxation_time_1e18_per_ohm_m_s": {"300 K": [0.0095, 0.094, 0.92, 7.7], "600 K": [0.0066, 0.065, 0.64, 5.7], "900 K": [0.0046, 0.046, 0.46, 4.2]}, "conductivity_over_relaxation_time_by_axis_1e18_per_ohm_m_s": {"best conducting": {"300 K": [0.018, 0.18, 1.7, 14], "600 K": [0.011, 0.11, 1.1, 9.8], "900 K": [0.0078, 0.078, 0.77, 7.0]}, "second": {"300 K": [0.0064, 0.064, 0.62, 4.8], "600 K": [0.0042, 0.041, 0.41, 3.9], "900 K": [0.0032, 0.032, 0.32, 3.0]}, "third": {"300 K": [0.0041, 0.041, 0.42, 4.7], "600 K": [0.004, 0.04, 0.4, 3.4], "900 K": [0.0028, 0.028, 0.28, 2.5]}}, "fermi_level_below_the_valence_band_top_eV": {"300 K": [-0.13, -0.07, -0.01, 0.08], "600 K": [-0.34, -0.22, -0.1, 0.04], "900 K": [-0.57, -0.39, -0.21, -0.03]}, "conductivity_mass_in_electron_masses": {"300 K": [3.0, 3.0, 3.1, 3.7], "600 K": [4.3, 4.3, 4.4, 4.9], "900 K": [6.1, 6.1, 6.2, 6.8]}, "seebeck_mass_in_electron_masses": {"300 K": [3.7, 3.7, 3.8, 4.5], "600 K": [4.1, 4.1, 4.2, 4.2], "900 K": [4.0, 4.0, 4.0, 4.0]}, "highest_power_factor_over_relaxation_time_1e10_W_per_m_K2_s": {"300 K": 11, "600 K": 19, "900 K": 21}, "doping_at_that_power_factor_per_cm3": {"300 K": 9e+20, "600 K": 1e+21, "900 K": 1e+21}, "seebeck_coefficient_at_that_power_factor_microvolt_per_K": {"300 K": 124, "600 K": 184, "900 K": 225}, "gap_of_these_bands_eV": 4.87}, "ground_state": {"method": "r²SCAN", "program": "dft", "energy_above_hull_meV_per_atom": 29, "magnetic_order": "none"}, "notes_on_the_results": {"notes": ["The bands are r²SCAN's, corrected by a fit to HSE06's own levels at 56 k-points. Near the edges the fit misses a point that is left out of it by about 3 meV, on average.", "The bands have a gap of 4.87 eV, against a gap of 3.52 eV in r²SCAN with spin–orbit coupling.", "Within 0.3 eV of their top, the valence bands have maxima at Γ (one valley), at a point near k = (0.61, 0, −0.36) (2 valleys, 0.16 eV lower) and at a point near k = (0.43, 0.35, −0.52) (4 valleys, in one spin–orbit branch, 0.29 eV lower). Here k is in the reciprocal axes of the conventional cell. Valleys with a barrier of under 15 meV between them count as one. Where the coupling parts the spins, a valley that is named for a point may lie beside it.", "The highest power factor is sought among the dopings of 10¹⁷ to 10²¹ per cm³ that give the coefficient the carriers' own sign, and leave the Fermi level within 0.5 eV of the gap. At 600 and 900 K it is still rising at one of those limits."]}, "run_times": {"this_property": ["r²SCAN+SOC single point with band energies, 4 runs (11 atoms, 75 k-points): from 7 s (bands at 9 k-points) to 31 s (bands at 97 k-points) on 16 vCPUs (Intel Xeon), summing to 82 s.", "Gaussian-process model of a hybrid's correction to the bands, 3 runs: 1 to 3 s each on 4 vCPUs (AMD EPYC), summing to 6 s.", "HSE06+SOC single point with band energies, 2 runs (11 atoms, 48 k-points, light settings): 61 s (bands at 22 k-points) and 2.4 min (bands at 17 k-points) on 16 vCPUs.", "BoltzTraP2, band interpolation and Boltzmann transport (11 atoms, 18 bands, 155 irreducible k-points): 8 s on 4 vCPUs (AMD EPYC).", "BoltzTraP2, band interpolation and search for valleys (11 atoms, 18 bands, 155 irreducible k-points): 2 s on 4 vCPUs (AMD EPYC).", "Together these used 77 vCPU-minutes."]}}